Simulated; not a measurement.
{"formula": "Cu3NbS4", "space_group": "P-43m", "property": "orbital make-up of the electronic states", "method": {"name": "r²SCAN, with Löwdin's projections of the states", "program": "our DFT code", "known_error": "In our tests on 61 crystals, our DFT code and VASP agreed within 0.05 eV on a centre and 1 point on a share nine times in ten, but another choice of orbitals often changes a share by 10 to 60% of itself, and typically moves a centre by 0.1 eV, or by 0.3 for an early metal's d and 0.7 for a metal's p."}, "notes": ["Our DFT code projects the states on free atoms' orbitals, made orthogonal by Löwdin's method, and our own script averages over energy, so counts and shares are approximate.", "A shell's centre is the mean energy of the middle 80% of its filled states, over all its element's atoms, and its marks are the means around their 10% and 90% points. Its count includes its share of the bonds, so a formally empty shell has one too.", "Energies are from the valence-band top, and states are counted down to −12 eV, or −17 for Nb 4d and S 3p. A shell may have gaps between its marks, so its centre is a mean and needn't be a level. Weight in a distant band can pull a mark far out, and the centre too.", "The shares of the highest filled and the lowest empty state are means over any states that are degenerate with them. Those within 0.3 eV can differ, since a flatter band nearby can outweigh that state.", "The rest of the states lies in shells that aren't named, such as most elements' outer s, or in no orbital, as between the atoms. Most metals' empty p shells aren't projected on, so their neighbours' counts and shares take in part of that weight.", "The remaining notes are on the crystal's structure and ground state.", "r²SCAN puts Cu's and Ag's filled d levels too high, so such a compound's gap is typically 0.6 to 1.1 eV too narrow, and can close."], "structure": {"cell": {"a": 5.485}, "sites": [["Cu", "3c", 0, 0.5, 0.5], ["Nb", "1b", 0.5, 0.5, 0.5], ["S", "4e", 0.2568, 0.2568, 0.2568]], "relaxed_in": "r²SCAN", "starting_structure": "a measured one from the Crystallography Open Database"}, "values": {"filled_shells": {"Cu 3d": {"electrons_per_atom": 9.7, "centre_eV": -2.11, "lower_mark_eV": -4.0, "upper_mark_eV": -0.9}, "Nb 4d": {"electrons_per_atom": 4.2, "centre_eV": null, "lower_mark_eV": null, "upper_mark_eV": -1.2}, "S 3p": {"electrons_per_atom": 4.6, "centre_eV": -3.48, "lower_mark_eV": -5.3, "upper_mark_eV": -0.8}}, "shares_within_0.3_eV_of_the_valence_band_top_percent": {"S 3p": 52, "Cu 3d": 45, "the rest": 3}, "shares_within_0.3_eV_of_the_conduction_band_bottom_percent": {"Nb 4d": 48, "S 3p": 28, "Cu 3d": 10, "the rest": 14}, "shares_of_the_highest_filled_state_percent": {"S 3p": 54, "Cu 3d": 44, "the rest": 2}, "shares_of_the_lowest_empty_state_percent": {"Nb 4d": 49, "S 3p": 26, "Cu 3d": 11, "the rest": 14}}, "ground_state": {"method": "r²SCAN", "program": "our DFT code", "energy_above_hull_meV_per_atom": 0, "magnetic_order": "none"}, "notes_on_the_results": {"notes": ["Part of Nb 4d lies far down, among the s bands, which pull its lower mark down to −9.1 eV, and can pull its centre too, which comes out at −3.62 eV, so neither is given as a value."]}, "run_times": {"this_property": ["Our DFT code, r²SCAN single point with density of states (8 atoms, 5×5×5 k-mesh, 10×10×10 k-mesh for the density of states): 25 s on 4 vCPUs (Intel Xeon)."]}}